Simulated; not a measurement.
{"formula": "RbNaGe2As2", "space_group": "P3m1", "property": "band gap", "method": {"name": "HSE06, without phonons or spin–orbit coupling, but for the values that name the coupling", "program": "dft", "known_error": "In our tests on 27 semiconductors to which it gave under 1 eV, HSE06 missed the measured gap by 0.2 eV on average."}, "notes": ["HSE06's band edges were sought on its k-mesh, at points where the ground state's bands lie at or near their edges, and where its own levels pointed to a narrower gap. So a place that symmetry doesn't fix is usually taken from those bands, and is only rough.", "Coordinates of k are in the reciprocal axes of the conventional cell."], "structure": {"cell": {"a": 3.842, "c": 12.075}, "sites": [["Rb", "1a", 0, 0, 0], ["Na", "1b", "1/3", "2/3", 0.4987], ["Ge", "1c", "2/3", "1/3", 0.3148], ["Ge", "1c", "2/3", "1/3", 0.7727], ["As", "1a", 0, 0, 0.6724], ["As", "1b", "1/3", "2/3", 0.2147]], "relaxed_in": "r²SCAN+rVV10", "starting_structure": "a calculated one from the Open Quantum Materials Database"}, "values": {"band_gap_eV": 0.84, "gap_type": "indirect, but nearly direct", "valence_top_at": "near k = (0.03, 0.03, 0)", "conduction_bottom_at": "near k = (0.35, 0, 0.06)", "least_direct_gap_eV": 0.86, "least_direct_gap_at": "Γ", "band_gap_with_spin_orbit_eV": 0.8}, "ground_state": {"method": "r²SCAN+rVV10", "program": "dft", "energy_above_hull_meV_per_atom": 49, "band_gap_eV": 0.6, "magnetic_order": "none"}, "notes_on_the_results": {"notes": ["The gap with spin–orbit coupling is HSE06's, less the 0.04 eV that the coupling takes from the gap in r²SCAN on this structure."]}, "run_times": {"this_property": ["HSE06 single point with band energies (6 atoms, 144 k-points, bands at 3 k-points): 87 s on 16 vCPUs (Intel Xeon).", "r²SCAN single point, 2 runs (6 atoms): 4 s (72 k-points) and 7 s (300 k-points) on 4 vCPUs (Intel Xeon).", "r²SCAN single point with band energies, 3 runs (6 atoms, 192 k-points): from 7 s (bands at 27 k-points) to 17 s (bands at 12 k-points) on 4 vCPUs (Intel Xeon), summing to 39 s.", "r²SCAN+SOC single point with band energies (6 atoms, 144 k-points, with a search for the band edges over many further k-points): 34 s on 16 vCPUs (Intel Xeon).", "Together these used 36 vCPU-minutes.", "Of these, the runs added for a study of the band edges with spin–orbit coupling (methods run: r²SCAN, r²SCAN+SOC) used 12 vCPU-minutes.", "A calculation may also rest on runs that weren't added for it."]}}